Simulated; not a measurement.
{"formula": "BaCuCrSe3", "space_group": "P2_1/m", "property": "refractive index and optical absorption", "method": {"name": "r²SCAN by independent particles, moved to HSE06's gap, without excitons, local fields, phonons or spin–orbit coupling", "program": "dft", "known_error": "We have no test on magnets, and in our tests on 54 other crystals with direct gaps over 1.2 eV, it missed the refractive index measured below the gap by 3% on average."}, "notes": ["HSE06 can open a false gap in a magnetic chalcogenide, pnictide or intermetallic compound of V, Cr, Fe, Co or Ni that is really a metal, or make a real gap far too wide: in one of our tests three times the measured one.", "The onsets share the error of HSE06's gap. In our tests on 44 magnetic insulators of 3d metals, HSE06 missed the measured gap, mostly an edge of absorption, by 0.7 eV on average, and was usually too wide.", "The remaining notes are on the crystal's structure and ground state.", "r²SCAN can choose the wrong magnetic order, or give one to a crystal that really has none."], "caution": "Some of these results are doubtful; see the notes after them.", "structure": {"cell": {"a": 8.128, "b": 3.98, "c": 9.095, "beta": 107.73}, "sites": [["Ba", "2e", 0.2109, 0.25, 0.2603], ["Cu", "2e", 0.0742, 0.25, 0.5864], ["Cr", "2e", 0.6707, 0.25, 0.149], ["Se", "2e", 0.1244, 0.25, 0.866], ["Se", "2e", 0.5369, 0.25, 0.858], ["Se", "2e", 0.7575, 0.25, 0.4471]], "relaxed_in": "r²SCAN", "starting_structure": "a calculated one from the Alexandria database"}, "values": {"refractive_index_at_long_wavelengths": 2.89, "electronic_permittivity": 8.37, "refractive_index_at_589_nm": 3.37, "refractive_index_at_589_nm_by_polarisation": {"at 23° from a": 3.16, "along b": 3.37, "at 41° from c": 3.59}, "birefringence_at_long_wavelengths": 0.254, "birefringence_at_589_nm": 0.426, "abbe_number": null, "onset_of_direct_absorption_at_1_per_μm_eV": 1.19, "onset_above_band_gap_eV": 0.12, "onset_of_direct_absorption_at_10_per_μm_eV": 2.12, "direct_absorption_at_589_nm_per_μm": 9.3, "efficiency_of_an_ideal_solar_cell_0.5_μm_thick_by_direct_absorption_percent": 27.3}, "ground_state": {"method": "r²SCAN", "program": "dft", "energy_above_hull_meV_per_atom": 17, "magnetic_order": "antiferromagnetic"}, "notes_on_the_results": {"notes": ["Every transition is moved up by 0.60 eV, which makes the least direct gap 1.07 eV, as in HSE06. That is also its band gap.", "The transition across r²SCAN's least direct gap is forbidden or nearly so: its Kane energy 2|p|²/m is under 0.01 eV. The first transition at that point whose mean Kane energy is 1 eV or more lies 1.70 eV higher.", "Some polarisation reaches 1 per μm at 1.14 eV, and at 1.60 eV all of them do, a spread of 0.45 eV. The first polarisation lies along b and the last at 36° from c, 90° apart.", "Up to 8 eV, the mean ε₂, smoothed, has peaks of 6.6 at 2.8 eV, 7.7 at 4.7 eV and 7.8 at 5.9 eV.", "Light of 589 nm lies above the direct gap, so the index there is the real part of a complex one, which we haven't tested and which can change fast with the wavelength. The mean index rises by 0.0089 from 656 to 486 nm, for an Abbe number of 268.3, which doesn't count, since the crystal absorbs at or near those wavelengths.", "Sunlight (AM1.5G) offers 45.0 mA/cm² above the band gap of 1.07 eV, of which a film 500 nm thick on a mirror, with no reflection at its front, absorbs 38.4. With only the radiative loss of a perfect absorber with that gap, a film's efficiency would be 27.3%. That is as uncertain as the absorption near the edge.", "The shift exceeds the gap that it corrects, so the strength of the absorption near the edge is uncertain. Where that absorption is strong, the index is uncertain too, even at long wavelengths. In a magnet one shift for all transitions is crude, and those within an ion's own shell, which colour many such crystals, are missing.", "The remaining notes are on the crystal's structure and ground state.", "Without a U, the gap in r²SCAN of a compound with moments on an open d shell can be several times too narrow."]}, "run_times": {"this_property": ["HSE06 single point with band energies (24 atoms, 18 k-points, bands at 7 k-points, spin-polarised): 1.9 min on 32 vCPUs (AMD EPYC).", "r²SCAN single point with independent-particle optics, 2 runs (24 atoms, 72 k-points, spin-polarised): 66 s (1 k-point for the optics, 70 empty bands) and 61 min (144 empty bands) on 16 vCPUs (AMD EPYC).", "Together these used 18 vCPU-hours."]}}